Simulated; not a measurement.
{"material": "amorphous Nb₀.₆Si₀.₄O₂.₃ on GaN", "family": "amorphous insulators on GaN and silicon carbide", "design": {"channel": "GaN", "host": "Nb", "guest": "Si", "share": 0.4, "nitrogen": 0}, "what": "one periodic stack of amorphous Nb₀.₆Si₀.₄O₂.₃ and GaN(0001), with two interfaces", "formula": "Ga120Nb20H18N120O85Si13", "method": "Quenched from the melt with the learned potential PET-MAD, and partly relaxed in r²SCAN with the channel's inner planes held. The barriers use this stack's line-up, HSE06 edges for the channel, and dielectric-dependent PBE0 edges for the vibrating glass. The channel is two mirrored halves, whose backs are capped with hydrogen and face each other across a gap.", "check_against_measurements": {"summary": "Barriers for holes were compared with 18 photoemission values from three groups, mostly of simple oxides on GaN. A change of insulator within one group's values was 0.63 eV off, against 1.03 eV for predicting no change, but among the metal oxides alone it was hardly better than predicting no change. Barriers for electrons failed the same check (1.6 eV off, no better than no change), and oxynitrides, the interface's own dipole and the other properties are unchecked.", "properties": {"barrier for holes": {"bar": "missed, with an error in a change of 0.63 eV, where 0.5 was allowed and predicting no change gives 1.03", "least_change_taken_as_resolved": "0.65 eV"}}, "failed": {"barrier for electrons": "an error in a change of 1.63 eV, against a bar of 0.50 and 1.60 for predicting no change"}}, "known_limit": "Against 12 measured cases on GaN and SiC, ten of this method's conduction edges were within about 0.8 eV, as often high as low. MgO's was about 3 eV too low, and that of an oxide of Al and Ti 1.5 eV too high. So a change in the barrier for electrons between insulators was no better than predicting none.", "caveats": ["By our own rule, a cell is partly crystallised if its cations' strongest Bragg peak is over half a perfect crystal's. Glassy ones have 0.15 to 0.4 of it, and some lie between.", "The hybrid's gaps of these glasses can miss those of real films by about 2 eV either way. Silica's is 9.9 eV against a measured 8.9 (Afanas'ev and Stesmans, 2000), and MgO's barriers on GaN are 2.3 eV for holes and 0.1 for electrons, against a measured 1.2 and 2.8 (Supardan and colleagues, 2019)."], "quench_ps": 13.8, "partly_crystallised": false, "strongest_bragg_peak_of_the_cations": 0.219, "barriers_ev": {"electrons": 1.687, "holes": 1.297}, "r2scan_gap_at_one_k_point_ev": 2.397, "largest_force_left_ev_angstrom": 0.102, "structure_from_learned_potential": {"lattice_angstrom": [[9.567, 5.524, 0.0], [-9.567, 5.524, 0.0], [0.0, 0.0, 47.807]], "sites_fractional": [["Ga", 1.0, 0.5015, 0.5871], ["Ga", 0.1719, 0.8394, 0.587], ["Ga", 0.0058, 0.0091, 0.587], ["Ga", 0.1709, 0.3399, 0.5851], ["Ga", 0.3372, 0.6738, 0.588], ["Ga", 0.3327, 0.1675, 0.5866], ["Ga", 0.5007, 0.5025, 0.5879], ["Ga", 0.6638, 0.8369, 0.5875], ["Ga", 0.4962, 0.0057, 0.5862], ["Ga", 0.6709, 0.336, 0.5877], ["Ga", 0.8372, 0.6713, 0.5854], ["Ga", 0.8339, 0.1665, 0.5792], ["N", 0.1672, 0.6672, 0.5746], ["N", 0.3325, 0.004, 0.5711], ["N", 0.1694, 0.1739, 0.5727], ["N", 0.3368, 0.5073, 0.5733], ["N", 0.4993, 0.8392, 0.5733], ["N", 0.5038, 0.3363, 0.5749], ["N", 0.6674, 0.6704, 0.5746], ["N", 0.8333, 0.9986, 0.5731], ["N", 0.6683, 0.1693, 0.5729], ["N", 0.835, 0.5026, 0.5731], ["N", 0.0039, 0.8412, 0.574], ["N", 0.0011, 0.3347, 0.5727], ["Ga", 0.1675, 0.6673, 0.5332], ["Ga", 0.3329, 0.0004, 0.5318], ["Ga", 0.1675, 0.1673, 0.5323], ["Ga", 0.3346, 0.5019, 0.5326], ["Ga", 0.4993, 0.8339, 0.5328], ["Ga", 0.5002, 0.3335, 0.5333], ["Ga", 0.6663, 0.6668, 0.5331], ["Ga", 0.8332, 0.9976, 0.5318], ["Ga", 0.6646, 0.1667, 0.5317], ["Ga", 0.8334, 0.4999, 0.5325], ["Ga", 0.0016, 0.8349, 0.5329], ["Ga", 0.0019, 0.3353, 0.5315], ["N", 0.0, 0.5, 0.5192], ["N", 0.1667, 0.8333, 0.5192], ["N", 0.0, 0.0, 0.5192], ["N", 0.1667, 0.3333, 0.5192], ["N", 0.3333, 0.6667, 0.5192], ["N", 0.3333, 0.1667, 0.5192], ["N", 0.5, 0.5, 0.5192], ["N", 0.6667, 0.8333, 0.5192], ["N", 0.5, 0.0, 0.5192], ["N", 0.6667, 0.3333, 0.5192], ["N", 0.8333, 0.6667, 0.5192], ["N", 0.8333, 0.1667, 0.5192], ["Ga", 0.0, 0.5, 0.4782], ["Ga", 0.1667, 0.8333, 0.4782], ["Ga", 0.0, 0.0, 0.4782], ["Ga", 0.1667, 0.3333, 0.4782], ["Ga", 0.3333, 0.6667, 0.4782], ["Ga", 0.3333, 0.1667, 0.4782], ["Ga", 0.5, 0.5, 0.4782], ["Ga", 0.6667, 0.8333, 0.4782], ["Ga", 0.5, 0.0, 0.4782], ["Ga", 0.6667, 0.3333, 0.4782], ["Ga", 0.8333, 0.6667, 0.4782], ["Ga", 0.8333, 0.1667, 0.4782], ["N", 0.1667, 0.6667, 0.4648], ["N", 0.3333, 1.0, 0.4648], ["N", 0.1667, 0.1667, 0.4648], ["N", 0.3333, 0.5, 0.4648], ["N", 0.5, 0.8333, 0.4648], ["N", 0.5, 0.3333, 0.4648], ["N", 0.6667, 0.6667, 0.4648], ["N", 0.8333, 1.0, 0.4648], ["N", 0.6667, 0.1667, 0.4648], ["N", 0.8333, 0.5, 0.4648], ["N", 0.0, 0.8333, 0.4648], ["N", 1.0, 0.3333, 0.4648], ["Ga", 0.1667, 0.6667, 0.4239], ["Ga", 0.3333, 1.0, 0.4239], ["Ga", 0.1667, 0.1667, 0.4239], ["Ga", 0.3333, 0.5, 0.4239], ["Ga", 0.5, 0.8333, 0.4239], ["Ga", 0.5, 0.3333, 0.4239], ["Ga", 0.6667, 0.6667, 0.4239], ["Ga", 0.8333, 1.0, 0.4239], ["Ga", 0.6667, 0.1667, 0.4239], ["Ga", 0.8333, 0.5, 0.4239], ["Ga", 0.0, 0.8333, 0.4239], ["Ga", 1.0, 0.3333, 0.4239], ["N", 0.0, 0.5, 0.4105], ["N", 0.1667, 0.8333, 0.4105], ["N", 0.0, 0.0, 0.4105], ["N", 0.1667, 0.3333, 0.4105], ["N", 0.3333, 0.6667, 0.4105], ["N", 0.3333, 0.1667, 0.4105], ["N", 0.5, 0.5, 0.4105], ["N", 0.6667, 0.8333, 0.4105], ["N", 0.5, 0.0, 0.4105], ["N", 0.6667, 0.3333, 0.4105], ["N", 0.8333, 0.6667, 0.4105], ["N", 0.8333, 0.1667, 0.4105], ["Ga", 0.0, 0.5, 0.3696], ["Ga", 0.1667, 0.8333, 0.3696], ["Ga", 0.0, 0.0, 0.3696], ["Ga", 0.1667, 0.3333, 0.3696], ["Ga", 0.3333, 0.6667, 0.3696], ["Ga", 0.3333, 0.1667, 0.3696], ["Ga", 0.5, 0.5, 0.3696], ["Ga", 0.6667, 0.8333, 0.3696], ["Ga", 0.5, 0.0, 0.3696], ["Ga", 0.6667, 0.3333, 0.3696], ["Ga", 0.8333, 0.6667, 0.3696], ["Ga", 0.8333, 0.1667, 0.3696], ["N", 0.1667, 0.6667, 0.3562], ["N", 0.3333, 1.0, 0.3562], ["N", 0.1667, 0.1667, 0.3562], ["N", 0.3333, 0.5, 0.3562], ["N", 0.5, 0.8333, 0.3562], ["N", 0.5, 0.3333, 0.3562], ["N", 0.6667, 0.6667, 0.3562], ["N", 0.8333, 1.0, 0.3562], ["N", 0.6667, 0.1667, 0.3562], ["N", 0.8333, 0.5, 0.3562], ["N", 0.0, 0.8333, 0.3562], ["N", 1.0, 0.3333, 0.3562], ["H", 0.3333, 1.0, 0.3349], ["H", 0.1667, 0.1667, 0.3349], ["H", 0.3333, 0.5, 0.3349], ["H", 0.5, 0.8333, 0.3349], ["H", 0.6667, 0.6667, 0.3349], ["H", 0.6667, 0.1667, 0.3349], ["H", 0.8333, 0.5, 0.3349], ["H", 0.0, 0.8333, 0.3349], ["H", 1.0, 0.3333, 0.3349], ["Ga", 0.9992, 0.5058, 0.9998], ["Ga", 0.1695, 0.8384, 0.998], ["Ga", 0.9945, 0.9992, 0.9978], ["Ga", 0.1674, 0.3351, 0.0017], ["Ga", 0.3322, 0.6691, 0.001], ["Ga", 0.3293, 0.1676, 0.9978], ["Ga", 0.4985, 0.505, 0.9978], ["Ga", 0.6609, 0.8335, 0.0027], ["Ga", 0.4929, 0.9958, 0.0023], ["Ga", 0.661, 0.3291, 0.9991], ["Ga", 0.8325, 0.6649, 0.0001], ["Ga", 0.8305, 0.1667, 0.0071], ["N", 0.1657, 0.6711, 0.0136], ["N", 0.3294, 0.0052, 0.0139], ["N", 0.1605, 0.1643, 0.0125], ["N", 0.3338, 0.5012, 0.0142], ["N", 0.4958, 0.8321, 0.016], ["N", 0.4962, 0.3363, 0.0116], ["N", 0.6672, 0.6676, 0.0131], ["N", 0.8308, 0.9999, 0.0142], ["N", 0.6619, 0.1627, 0.0143], ["N", 0.8281, 0.4946, 0.0132], ["N", 0.9992, 0.8357, 0.0122], ["N", 0.9973, 0.3358, 0.0135], ["Ga", 0.1672, 0.6683, 0.0541], ["Ga", 0.3315, 0.0005, 0.0542], ["Ga", 0.1661, 0.1655, 0.0536], ["Ga", 0.3347, 0.5009, 0.0544], ["Ga", 0.4989, 0.8328, 0.0555], ["Ga", 0.4987, 0.3338, 0.0531], ["Ga", 0.6665, 0.6656, 0.0541], ["Ga", 0.8338, 0.9986, 0.0553], ["Ga", 0.6644, 0.1662, 0.0554], ["Ga", 0.8325, 0.499, 0.054], ["Ga", 0.0007, 0.8339, 0.0534], ["Ga", 0.0015, 0.3357, 0.0551], ["N", 0.0, 0.5, 0.0677], ["N", 0.1667, 0.8333, 0.0677], ["N", 0.0, 0.0, 0.0677], ["N", 0.1667, 0.3333, 0.0677], ["N", 0.3333, 0.6667, 0.0677], ["N", 0.3333, 0.1667, 0.0677], ["N", 0.5, 0.5, 0.0677], ["N", 0.6667, 0.8333, 0.0677], ["N", 0.5, 0.0, 0.0677], ["N", 0.6667, 0.3333, 0.0677], ["N", 0.8333, 0.6667, 0.0677], ["N", 0.8333, 0.1667, 0.0677], ["Ga", 0.0, 0.5, 0.1087], ["Ga", 0.1667, 0.8333, 0.1087], ["Ga", 0.0, 0.0, 0.1087], ["Ga", 0.1667, 0.3333, 0.1087], ["Ga", 0.3333, 0.6667, 0.1087], ["Ga", 0.3333, 0.1667, 0.1087], ["Ga", 0.5, 0.5, 0.1087], ["Ga", 0.6667, 0.8333, 0.1087], ["Ga", 0.5, 0.0, 0.1087], ["Ga", 0.6667, 0.3333, 0.1087], ["Ga", 0.8333, 0.6667, 0.1087], ["Ga", 0.8333, 0.1667, 0.1087], ["N", 0.1667, 0.6667, 0.122], ["N", 0.3333, 1.0, 0.122], ["N", 0.1667, 0.1667, 0.122], ["N", 0.3333, 0.5, 0.122], ["N", 0.5, 0.8333, 0.122], ["N", 0.5, 0.3333, 0.122], ["N", 0.6667, 0.6667, 0.122], ["N", 0.8333, 1.0, 0.122], ["N", 0.6667, 0.1667, 0.122], ["N", 0.8333, 0.5, 0.122], ["N", 0.0, 0.8333, 0.122], ["N", 1.0, 0.3333, 0.122], ["Ga", 0.1667, 0.6667, 0.163], ["Ga", 0.3333, 1.0, 0.163], ["Ga", 0.1667, 0.1667, 0.163], ["Ga", 0.3333, 0.5, 0.163], ["Ga", 0.5, 0.8333, 0.163], ["Ga", 0.5, 0.3333, 0.163], ["Ga", 0.6667, 0.6667, 0.163], ["Ga", 0.8333, 1.0, 0.163], ["Ga", 0.6667, 0.1667, 0.163], ["Ga", 0.8333, 0.5, 0.163], ["Ga", 0.0, 0.8333, 0.163], ["Ga", 1.0, 0.3333, 0.163], ["N", 0.0, 0.5, 0.1764], ["N", 0.1667, 0.8333, 0.1764], ["N", 0.0, 0.0, 0.1764], ["N", 0.1667, 0.3333, 0.1764], ["N", 0.3333, 0.6667, 0.1764], ["N", 0.3333, 0.1667, 0.1764], ["N", 0.5, 0.5, 0.1764], ["N", 0.6667, 0.8333, 0.1764], ["N", 0.5, 0.0, 0.1764], ["N", 0.6667, 0.3333, 0.1764], ["N", 0.8333, 0.6667, 0.1764], ["N", 0.8333, 0.1667, 0.1764], ["Ga", 0.0, 0.5, 0.2173], ["Ga", 0.1667, 0.8333, 0.2173], ["Ga", 0.0, 0.0, 0.2173], ["Ga", 0.1667, 0.3333, 0.2173], ["Ga", 0.3333, 0.6667, 0.2173], ["Ga", 0.3333, 0.1667, 0.2173], ["Ga", 0.5, 0.5, 0.2173], ["Ga", 0.6667, 0.8333, 0.2173], ["Ga", 0.5, 0.0, 0.2173], ["Ga", 0.6667, 0.3333, 0.2173], ["Ga", 0.8333, 0.6667, 0.2173], ["Ga", 0.8333, 0.1667, 0.2173], ["N", 0.1667, 0.6667, 0.2307], ["N", 0.3333, 1.0, 0.2307], ["N", 0.1667, 0.1667, 0.2307], ["N", 0.3333, 0.5, 0.2307], ["N", 0.5, 0.8333, 0.2307], ["N", 0.5, 0.3333, 0.2307], ["N", 0.6667, 0.6667, 0.2307], ["N", 0.8333, 1.0, 0.2307], ["N", 0.6667, 0.1667, 0.2307], ["N", 0.8333, 0.5, 0.2307], ["N", 0.0, 0.8333, 0.2307], ["N", 1.0, 0.3333, 0.2307], ["H", 0.3333, 1.0, 0.252], ["H", 0.1667, 0.1667, 0.252], ["H", 0.3333, 0.5, 0.252], ["H", 0.5, 0.8333, 0.252], ["H", 0.6667, 0.6667, 0.252], ["H", 0.6667, 0.1667, 0.252], ["H", 0.8333, 0.5, 0.252], ["H", 0.0, 0.8333, 0.252], ["H", 1.0, 0.3333, 0.252], ["O", 0.2324, 0.2321, 0.9125], ["Nb", 0.3489, 0.8973, 0.9328], ["O", 0.4937, 0.3855, 0.7557], ["O", 0.9826, 0.0535, 0.8937], ["O", 0.4821, 0.0459, 0.6223], ["O", 0.7502, 0.4856, 0.792], ["O", 0.6922, 0.2053, 0.6741], ["O", 0.5113, 0.5506, 0.9598], ["O", 0.1774, 0.6964, 0.9195], ["O", 0.483, 0.794, 0.805], ["O", 0.5209, 0.6868, 0.6692], ["O", 0.7766, 0.2037, 0.7817], ["Si", 0.853, 0.2417, 0.9092], ["Nb", 0.9911, 0.698, 0.936], ["O", 0.3176, 0.8437, 0.8743], ["O", 0.8069, 0.0902, 0.923], ["O", 0.0081, 0.3536, 0.9209], ["O", 0.9263, 0.5606, 0.8346], ["Nb", 0.3632, 0.6123, 0.8147], ["Nb", 0.5748, 0.4683, 0.79], ["O", 0.1503, 0.8856, 0.7217], ["Nb", 0.1884, 0.0036, 0.6953], ["O", 0.3614, 0.5034, 0.7169], ["Si", 0.2546, 0.5605, 0.7096], ["O", 0.3303, 0.6494, 0.9628], ["O", 0.7229, 0.9278, 0.6886], ["Nb", 0.3468, 0.8693, 0.802], ["Si", 0.651, 0.7789, 0.7535], ["Nb", 0.8985, 0.6839, 0.6605], ["O", 0.0544, 0.8405, 0.6684], ["O", 0.862, 0.6722, 0.6232], ["O", 0.6373, 0.6601, 0.7743], ["Nb", 0.0666, 0.1814, 0.6538], ["O", 0.4685, 0.519, 0.8147], ["O", 0.6491, 0.8603, 0.6248], ["O", 0.2129, 0.858, 0.6239], ["O", 0.5531, 0.4159, 0.6947], ["O", 0.852, 0.6454, 0.9627], ["O", 0.1257, 0.4829, 0.7311], ["Si", 0.3318, 0.0118, 0.6355], ["O", 0.0694, 0.8336, 0.8661], ["O", 0.104, 0.5229, 0.8726], ["O", 0.5226, 0.8106, 0.7505], ["O", 0.5068, 0.0513, 0.8069], ["Nb", 0.8466, 0.3595, 0.6509], ["O", 0.7847, 0.9339, 0.7606], ["O", 0.418, 0.9246, 0.9681], ["O", 0.2962, 0.131, 0.6238], ["O", 0.3093, 0.5446, 0.9139], ["O", 0.1795, 0.3659, 0.6242], ["Nb", 0.519, 0.701, 0.9401], ["Nb", 0.912, 0.6558, 0.8672], ["O", 0.029, 0.5339, 0.9617], ["Nb", 0.2643, 0.9824, 0.862], ["O", 0.3735, 0.682, 0.6274], ["O", 0.2902, 0.1772, 0.7157], ["Nb", 0.6352, 0.0428, 0.6929], ["Si", 0.663, 0.7614, 0.6901], ["O", 0.3715, 0.6274, 0.8554], ["O", 0.0015, 0.0621, 0.6236], ["O", 0.8859, 0.5133, 0.6737], ["O", 0.9383, 0.9912, 0.9609], ["Si", 0.5146, 0.7968, 0.645], ["O", 0.2313, 0.6878, 0.8161], ["Nb", 0.2847, 0.6644, 0.8852], ["Si", 0.0263, 0.3594, 0.8609], ["O", 0.1662, 0.3612, 0.9641], ["Nb", 0.8439, 0.1307, 0.7579], ["Nb", 0.4213, 0.3684, 0.7189], ["O", 0.3194, 0.8553, 0.7629], ["Nb", 0.1593, 0.4913, 0.9417], ["Si", 0.1368, 0.1781, 0.8844], ["O", 0.2657, 0.3116, 0.6683], ["O", 0.2258, 0.5326, 0.6763], ["O", 0.2504, 0.5037, 0.782], ["O", 0.4972, 0.2907, 0.8096], ["O", 0.9055, 0.5822, 0.9043], ["O", 0.9372, 0.2407, 0.6579], ["O", 0.9655, 0.8376, 0.9211], ["O", 0.9958, 0.3617, 0.8281], ["O", 0.4886, 0.2767, 0.9207], ["Si", 0.5985, 0.2288, 0.9314], ["O", 0.1597, 0.835, 0.959], ["O", 0.2074, 0.1173, 0.8635], ["O", 0.3204, 0.7264, 0.7144], ["O", 0.1333, 0.303, 0.8677], ["O", 0.4558, 0.1263, 0.8547], ["O", 0.6912, 0.784, 0.9179], ["O", 0.4717, 0.4944, 0.6261], ["O", 0.7807, 0.1411, 0.7225], ["O", 0.2981, 0.1491, 0.9603], ["O", 0.6317, 0.2629, 0.9641], ["Si", 0.4092, 0.8451, 0.7371], ["O", 0.0372, 0.2632, 0.7613], ["O", 0.0485, 0.0659, 0.6829], ["O", 0.6541, 0.7179, 0.7222], ["O", 0.51, 0.9125, 0.6646], ["O", 0.3297, 0.0199, 0.6695], ["O", 0.6214, 0.8379, 0.9655], ["O", 0.9867, 0.4627, 0.6245], ["O", 0.2772, 0.0158, 0.9121], ["O", 0.4418, 0.8012, 0.9161], ["O", 0.7673, 0.6723, 0.8621], ["Nb", 0.8685, 0.4127, 0.8094], ["O", 0.7117, 0.3335, 0.6252], ["Si", 0.1065, 0.4352, 0.764], ["Si", 0.5417, 0.1886, 0.8258], ["Si", 0.323, 0.1712, 0.9271], ["O", 0.7457, 0.297, 0.9152], ["O", 0.2464, 0.9371, 0.8232], ["O", 0.5212, 0.0631, 0.9242], ["O", 0.709, 0.2821, 0.83], ["Nb", 0.8671, 0.9494, 0.9245], ["O", 0.9936, 0.4704, 0.7776], ["Nb", 0.3287, 0.4793, 0.6495], ["O", 0.8782, 0.2532, 0.8757], ["O", 0.4918, 0.9927, 0.7199], ["O", 0.7638, 0.7139, 0.6757]]}, "structure_after_r2scan": {"lattice_angstrom": [[9.567, 5.524, 0.0], [-9.567, 5.524, 0.0], [0.0, 0.0, 47.807]], "sites_fractional": [["Ga", 0.0024, 0.4996, 0.5879], ["Ga", 0.1741, 0.8368, 0.5868], ["Ga", 0.0071, 0.0061, 0.5867], ["Ga", 0.1752, 0.3367, 0.5881], ["Ga", 0.3392, 0.6693, 0.5889], ["Ga", 0.3344, 0.1648, 0.5868], ["Ga", 0.5028, 0.4998, 0.587], ["Ga", 0.666, 0.8355, 0.5872], ["Ga", 0.4987, 0.0026, 0.586], ["Ga", 0.6725, 0.3326, 0.5876], ["Ga", 0.8385, 0.6691, 0.586], ["Ga", 0.8362, 0.1655, 0.58], ["N", 0.1698, 0.6647, 0.5748], ["N", 0.3349, 0.002, 0.571], ["N", 0.1716, 0.1718, 0.573], ["N", 0.3373, 0.5033, 0.5737], ["N", 0.5001, 0.8355, 0.5733], ["N", 0.5056, 0.3331, 0.5745], ["N", 0.6697, 0.669, 0.5744], ["N", 0.8352, 0.9978, 0.573], ["N", 0.6701, 0.1668, 0.5726], ["N", 0.8372, 0.5008, 0.5735], ["N", 0.0053, 0.838, 0.574], ["N", 0.0055, 0.3332, 0.5739], ["Ga", 0.1679, 0.6668, 0.5335], ["Ga", 0.3331, 0.0003, 0.5318], ["Ga", 0.1679, 0.1678, 0.5327], ["Ga", 0.3338, 0.5009, 0.5331], ["Ga", 0.4991, 0.8333, 0.5329], ["Ga", 0.5004, 0.3328, 0.5333], ["Ga", 0.6667, 0.6667, 0.5331], ["Ga", 0.8333, 0.9978, 0.5319], ["Ga", 0.6651, 0.1665, 0.5318], ["Ga", 0.8338, 0.4999, 0.5328], ["Ga", 0.0016, 0.8344, 0.533], ["Ga", 0.0029, 0.3353, 0.5323], ["N", 0.0, 0.5, 0.5192], ["N", 0.1667, 0.8333, 0.5192], ["N", 0.0, 0.0, 0.5192], ["N", 0.1667, 0.3333, 0.5192], ["N", 0.3333, 0.6667, 0.5192], ["N", 0.3333, 0.1667, 0.5192], ["N", 0.5, 0.5, 0.5192], ["N", 0.6667, 0.8333, 0.5192], ["N", 0.5, 0.0, 0.5192], ["N", 0.6667, 0.3333, 0.5192], ["N", 0.8333, 0.6667, 0.5192], ["N", 0.8333, 0.1667, 0.5192], ["Ga", 0.0, 0.5, 0.4782], ["Ga", 0.1667, 0.8333, 0.4782], ["Ga", 0.0, 0.0, 0.4782], ["Ga", 0.1667, 0.3333, 0.4782], ["Ga", 0.3333, 0.6667, 0.4782], ["Ga", 0.3333, 0.1667, 0.4782], ["Ga", 0.5, 0.5, 0.4782], ["Ga", 0.6667, 0.8333, 0.4782], ["Ga", 0.5, 0.0, 0.4782], ["Ga", 0.6667, 0.3333, 0.4782], ["Ga", 0.8333, 0.6667, 0.4782], ["Ga", 0.8333, 0.1667, 0.4782], ["N", 0.1667, 0.6667, 0.4648], ["N", 0.3333, 1.0, 0.4648], ["N", 0.1667, 0.1667, 0.4648], ["N", 0.3333, 0.5, 0.4648], ["N", 0.5, 0.8333, 0.4648], ["N", 0.5, 0.3333, 0.4648], ["N", 0.6667, 0.6667, 0.4648], ["N", 0.8333, 1.0, 0.4648], ["N", 0.6667, 0.1667, 0.4648], ["N", 0.8333, 0.5, 0.4648], ["N", 0.0, 0.8333, 0.4648], ["N", 1.0, 0.3333, 0.4648], ["Ga", 0.1667, 0.6667, 0.4239], ["Ga", 0.3333, 1.0, 0.4239], ["Ga", 0.1667, 0.1667, 0.4239], ["Ga", 0.3333, 0.5, 0.4239], ["Ga", 0.5, 0.8333, 0.4239], ["Ga", 0.5, 0.3333, 0.4239], ["Ga", 0.6667, 0.6667, 0.4239], ["Ga", 0.8333, 1.0, 0.4239], ["Ga", 0.6667, 0.1667, 0.4239], ["Ga", 0.8333, 0.5, 0.4239], ["Ga", 0.0, 0.8333, 0.4239], ["Ga", 1.0, 0.3333, 0.4239], ["N", 0.0, 0.5, 0.4105], ["N", 0.1667, 0.8333, 0.4105], ["N", 0.0, 0.0, 0.4105], ["N", 0.1667, 0.3333, 0.4105], ["N", 0.3333, 0.6667, 0.4105], ["N", 0.3333, 0.1667, 0.4105], ["N", 0.5, 0.5, 0.4105], ["N", 0.6667, 0.8333, 0.4105], ["N", 0.5, 0.0, 0.4105], ["N", 0.6667, 0.3333, 0.4105], ["N", 0.8333, 0.6667, 0.4105], ["N", 0.8333, 0.1667, 0.4105], ["Ga", 0.0, 0.5, 0.3696], ["Ga", 0.1667, 0.8333, 0.3696], ["Ga", 0.0, 0.0, 0.3696], ["Ga", 0.1667, 0.3333, 0.3696], ["Ga", 0.3333, 0.6667, 0.3696], ["Ga", 0.3333, 0.1667, 0.3696], ["Ga", 0.5, 0.5, 0.3696], ["Ga", 0.6667, 0.8333, 0.3696], ["Ga", 0.5, 0.0, 0.3696], ["Ga", 0.6667, 0.3333, 0.3696], ["Ga", 0.8333, 0.6667, 0.3696], ["Ga", 0.8333, 0.1667, 0.3696], ["N", 0.1667, 0.6667, 0.3562], ["N", 0.3333, 1.0, 0.3562], ["N", 0.1667, 0.1667, 0.3562], ["N", 0.3333, 0.5, 0.3562], ["N", 0.5, 0.8333, 0.3562], ["N", 0.5, 0.3333, 0.3562], ["N", 0.6667, 0.6667, 0.3562], ["N", 0.8333, 1.0, 0.3562], ["N", 0.6667, 0.1667, 0.3562], ["N", 0.8333, 0.5, 0.3562], ["N", 0.0, 0.8333, 0.3562], ["N", 1.0, 0.3333, 0.3562], ["H", 0.3333, 1.0, 0.3349], ["H", 0.1667, 0.1667, 0.3349], ["H", 0.3333, 0.5, 0.3349], ["H", 0.5, 0.8333, 0.3349], ["H", 0.6667, 0.6667, 0.3349], ["H", 0.6667, 0.1667, 0.3349], ["H", 0.8333, 0.5, 0.3349], ["H", 0.0, 0.8333, 0.3349], ["H", 1.0, 0.3333, 0.3349], ["Ga", 0.999, 0.5041, 0.9997], ["Ga", 0.1694, 0.8362, 0.9978], ["Ga", 0.9937, 0.9971, 0.9976], ["Ga", 0.1675, 0.3344, 0.0017], ["Ga", 0.3325, 0.6689, 0.0002], ["Ga", 0.3282, 0.1649, 0.9977], ["Ga", 0.4981, 0.5031, 0.9981], ["Ga", 0.6604, 0.8319, 0.002], ["Ga", 0.492, 0.9939, 0.0024], ["Ga", 0.6611, 0.328, 0.9989], ["Ga", 0.8329, 0.6635, 0.0], ["Ga", 0.8302, 0.1659, 0.0067], ["N", 0.1658, 0.6693, 0.0135], ["N", 0.3285, 0.0033, 0.014], ["N", 0.1603, 0.1631, 0.0123], ["N", 0.334, 0.5011, 0.014], ["N", 0.4964, 0.8305, 0.0158], ["N", 0.4959, 0.3341, 0.0114], ["N", 0.6674, 0.6665, 0.0129], ["N", 0.8301, 0.9986, 0.0138], ["N", 0.6613, 0.1616, 0.0142], ["N", 0.8282, 0.4931, 0.0133], ["N", 0.9996, 0.8344, 0.0121], ["N", 0.9974, 0.3347, 0.0135], ["Ga", 0.1673, 0.6682, 0.0539], ["Ga", 0.3313, 0.0002, 0.0542], ["Ga", 0.166, 0.1653, 0.0535], ["Ga", 0.3347, 0.5012, 0.0542], ["Ga", 0.4989, 0.8324, 0.0553], ["Ga", 0.4986, 0.3335, 0.053], ["Ga", 0.6665, 0.6657, 0.0539], ["Ga", 0.8335, 0.9983, 0.055], ["Ga", 0.6644, 0.1661, 0.0552], ["Ga", 0.8326, 0.4989, 0.054], ["Ga", 0.0008, 0.8338, 0.0532], ["Ga", 0.0014, 0.3356, 0.0549], ["N", 0.0, 0.5, 0.0677], ["N", 0.1667, 0.8333, 0.0677], ["N", 0.0, 0.0, 0.0677], ["N", 0.1667, 0.3333, 0.0677], ["N", 0.3333, 0.6667, 0.0677], ["N", 0.3333, 0.1667, 0.0677], ["N", 0.5, 0.5, 0.0677], ["N", 0.6667, 0.8333, 0.0677], ["N", 0.5, 0.0, 0.0677], ["N", 0.6667, 0.3333, 0.0677], ["N", 0.8333, 0.6667, 0.0677], ["N", 0.8333, 0.1667, 0.0677], ["Ga", 0.0, 0.5, 0.1087], ["Ga", 0.1667, 0.8333, 0.1087], ["Ga", 0.0, 0.0, 0.1087], ["Ga", 0.1667, 0.3333, 0.1087], ["Ga", 0.3333, 0.6667, 0.1087], ["Ga", 0.3333, 0.1667, 0.1087], ["Ga", 0.5, 0.5, 0.1087], ["Ga", 0.6667, 0.8333, 0.1087], ["Ga", 0.5, 0.0, 0.1087], ["Ga", 0.6667, 0.3333, 0.1087], ["Ga", 0.8333, 0.6667, 0.1087], ["Ga", 0.8333, 0.1667, 0.1087], ["N", 0.1667, 0.6667, 0.122], ["N", 0.3333, 1.0, 0.122], ["N", 0.1667, 0.1667, 0.122], ["N", 0.3333, 0.5, 0.122], ["N", 0.5, 0.8333, 0.122], ["N", 0.5, 0.3333, 0.122], ["N", 0.6667, 0.6667, 0.122], ["N", 0.8333, 1.0, 0.122], ["N", 0.6667, 0.1667, 0.122], ["N", 0.8333, 0.5, 0.122], ["N", 0.0, 0.8333, 0.122], ["N", 1.0, 0.3333, 0.122], ["Ga", 0.1667, 0.6667, 0.163], ["Ga", 0.3333, 1.0, 0.163], ["Ga", 0.1667, 0.1667, 0.163], ["Ga", 0.3333, 0.5, 0.163], ["Ga", 0.5, 0.8333, 0.163], ["Ga", 0.5, 0.3333, 0.163], ["Ga", 0.6667, 0.6667, 0.163], ["Ga", 0.8333, 1.0, 0.163], ["Ga", 0.6667, 0.1667, 0.163], ["Ga", 0.8333, 0.5, 0.163], ["Ga", 0.0, 0.8333, 0.163], ["Ga", 1.0, 0.3333, 0.163], ["N", 0.0, 0.5, 0.1764], ["N", 0.1667, 0.8333, 0.1764], ["N", 0.0, 0.0, 0.1764], ["N", 0.1667, 0.3333, 0.1764], ["N", 0.3333, 0.6667, 0.1764], ["N", 0.3333, 0.1667, 0.1764], ["N", 0.5, 0.5, 0.1764], ["N", 0.6667, 0.8333, 0.1764], ["N", 0.5, 0.0, 0.1764], ["N", 0.6667, 0.3333, 0.1764], ["N", 0.8333, 0.6667, 0.1764], ["N", 0.8333, 0.1667, 0.1764], ["Ga", 0.0, 0.5, 0.2173], ["Ga", 0.1667, 0.8333, 0.2173], ["Ga", 0.0, 0.0, 0.2173], ["Ga", 0.1667, 0.3333, 0.2173], ["Ga", 0.3333, 0.6667, 0.2173], ["Ga", 0.3333, 0.1667, 0.2173], ["Ga", 0.5, 0.5, 0.2173], ["Ga", 0.6667, 0.8333, 0.2173], ["Ga", 0.5, 0.0, 0.2173], ["Ga", 0.6667, 0.3333, 0.2173], ["Ga", 0.8333, 0.6667, 0.2173], ["Ga", 0.8333, 0.1667, 0.2173], ["N", 0.1667, 0.6667, 0.2307], ["N", 0.3333, 1.0, 0.2307], ["N", 0.1667, 0.1667, 0.2307], ["N", 0.3333, 0.5, 0.2307], ["N", 0.5, 0.8333, 0.2307], ["N", 0.5, 0.3333, 0.2307], ["N", 0.6667, 0.6667, 0.2307], ["N", 0.8333, 1.0, 0.2307], ["N", 0.6667, 0.1667, 0.2307], ["N", 0.8333, 0.5, 0.2307], ["N", 0.0, 0.8333, 0.2307], ["N", 1.0, 0.3333, 0.2307], ["H", 0.3333, 1.0, 0.252], ["H", 0.1667, 0.1667, 0.252], ["H", 0.3333, 0.5, 0.252], ["H", 0.5, 0.8333, 0.252], ["H", 0.6667, 0.6667, 0.252], ["H", 0.6667, 0.1667, 0.252], ["H", 0.8333, 0.5, 0.252], ["H", 0.0, 0.8333, 0.252], ["H", 1.0, 0.3333, 0.252], ["O", 0.2263, 0.2099, 0.9118], ["Nb", 0.3449, 0.8832, 0.9336], ["O", 0.5307, 0.3916, 0.7466], ["O", 0.9742, 0.0382, 0.8933], ["O", 0.487, 0.0355, 0.6225], ["O", 0.7466, 0.4696, 0.7916], ["O", 0.6919, 0.1963, 0.6745], ["O", 0.5062, 0.5407, 0.9599], ["O", 0.1743, 0.6844, 0.9187], ["O", 0.471, 0.7629, 0.8048], ["O", 0.5362, 0.6847, 0.6677], ["O", 0.785, 0.1779, 0.7844], ["Si", 0.849, 0.2281, 0.9088], ["Nb", 0.9876, 0.6872, 0.9358], ["O", 0.3156, 0.8274, 0.8712], ["O", 0.8024, 0.0776, 0.9231], ["O", 0.0021, 0.3412, 0.9212], ["O", 0.9109, 0.5261, 0.836], ["Nb", 0.352, 0.5803, 0.8139], ["Nb", 0.5771, 0.451, 0.7853], ["O", 0.1479, 0.8807, 0.7221], ["Nb", 0.189, 0.9918, 0.6944], ["O", 0.3221, 0.4509, 0.7247], ["Si", 0.2541, 0.541, 0.7109], ["O", 0.3271, 0.6452, 0.962], ["O", 0.7248, 0.9239, 0.6899], ["Nb", 0.335, 0.8366, 0.8007], ["Si", 0.6591, 0.7721, 0.7532], ["Nb", 0.901, 0.6736, 0.661], ["O", 0.0665, 0.8166, 0.669], ["O", 0.8592, 0.6679, 0.6239], ["O", 0.6386, 0.6486, 0.7734], ["Nb", 0.0709, 0.1739, 0.6532], ["O", 0.4574, 0.4896, 0.8101], ["O", 0.6544, 0.8601, 0.6245], ["O", 0.2169, 0.8546, 0.6235], ["O", 0.5026, 0.449, 0.6823], ["O", 0.8513, 0.6387, 0.9629], ["O", 0.1165, 0.4883, 0.7302], ["Si", 0.3381, 0.0062, 0.6355], ["O", 0.0613, 0.8083, 0.8655], ["O", 0.1023, 0.5068, 0.8729], ["O", 0.5482, 0.8301, 0.7531], ["O", 0.4936, 0.0214, 0.8043], ["Nb", 0.8485, 0.3485, 0.6505], ["O", 0.8052, 0.9194, 0.7584], ["O", 0.4113, 0.9124, 0.9694], ["O", 0.3067, 0.1287, 0.6241], ["O", 0.3078, 0.5337, 0.9137], ["O", 0.1971, 0.3462, 0.6269], ["Nb", 0.5147, 0.6882, 0.9392], ["Nb", 0.9019, 0.6307, 0.8674], ["O", 0.027, 0.5262, 0.9616], ["Nb", 0.2521, 0.9572, 0.8586], ["O", 0.3806, 0.6703, 0.6273], ["O", 0.3106, 0.167, 0.7155], ["Nb", 0.6282, 0.0312, 0.6929], ["Si", 0.6693, 0.7585, 0.6903], ["O", 0.3643, 0.6018, 0.8547], ["O", 0.0032, 0.0513, 0.6235], ["O", 0.8744, 0.4974, 0.674], ["O", 0.9331, 0.9798, 0.9609], ["Si", 0.5181, 0.7892, 0.6443], ["O", 0.2197, 0.6592, 0.8157], ["Nb", 0.2861, 0.6523, 0.8841], ["Si", 0.0264, 0.3447, 0.861], ["O", 0.166, 0.3579, 0.9641], ["Nb", 0.8436, 0.1113, 0.7572], ["Nb", 0.4167, 0.3577, 0.7152], ["O", 0.3091, 0.82, 0.7616], ["Nb", 0.1553, 0.4832, 0.9409], ["Si", 0.1302, 0.157, 0.8839], ["O", 0.2592, 0.2852, 0.6711], ["O", 0.2482, 0.5174, 0.6777], ["O", 0.2381, 0.4855, 0.7804], ["O", 0.4893, 0.2643, 0.802], ["O", 0.8979, 0.5653, 0.9051], ["O", 0.9399, 0.2335, 0.6575], ["O", 0.9626, 0.8269, 0.9209], ["O", 0.9962, 0.343, 0.8279], ["O", 0.4842, 0.2611, 0.9205], ["Si", 0.5968, 0.2177, 0.9316], ["O", 0.1563, 0.8225, 0.9589], ["O", 0.1931, 0.09, 0.8626], ["O", 0.3524, 0.7062, 0.7158], ["O", 0.1315, 0.2859, 0.8677], ["O", 0.4392, 0.1092, 0.85], ["O", 0.6867, 0.771, 0.9173], ["O", 0.4841, 0.4828, 0.625], ["O", 0.7642, 0.1254, 0.7244], ["O", 0.2957, 0.1369, 0.9604], ["O", 0.6392, 0.2653, 0.9636], ["Si", 0.4191, 0.8329, 0.7377], ["O", 0.0339, 0.2534, 0.7567], ["O", 0.0514, 0.0481, 0.6818], ["O", 0.6359, 0.7016, 0.7218], ["O", 0.5081, 0.8995, 0.6647], ["O", 0.336, 0.0121, 0.6695], ["O", 0.6167, 0.8261, 0.9648], ["O", 0.9919, 0.4632, 0.6255], ["O", 0.2754, 0.9973, 0.9131], ["O", 0.4384, 0.7904, 0.9146], ["O", 0.7574, 0.6465, 0.8619], ["Nb", 0.8623, 0.3846, 0.8097], ["O", 0.7147, 0.321, 0.6245], ["Si", 0.0963, 0.4228, 0.7619], ["Si", 0.5268, 0.1638, 0.821], ["Si", 0.3192, 0.1534, 0.9271], ["O", 0.7387, 0.2805, 0.9138], ["O", 0.2314, 0.9077, 0.8205], ["O", 0.5197, 0.0503, 0.9267], ["O", 0.6931, 0.2562, 0.8274], ["Nb", 0.8619, 0.9367, 0.9246], ["O", 0.9796, 0.4481, 0.7769], ["Nb", 0.3666, 0.4644, 0.6544], ["O", 0.8772, 0.2401, 0.8754], ["O", 0.4811, 0.9764, 0.7196], ["O", 0.7835, 0.7209, 0.6792]]}, "definitions": "The barrier for holes is the channel's valence edge less the insulator's, and that for electrons is the insulator's conduction edge less the channel's. By our own rule, the glass's valence edge passes over one filled level for every 20 anions, which in oxides usually puts it 0.2 to 0.7 eV under the highest, and with nitrogen can put it further. Its conduction edge passes over up to as many empty levels that are spread over fewer than ten atoms.", "run_times": ["r²SCAN and HSE06 on the channel's crystal (4 atoms): 11 s on 16 vCPUs (Intel Xeon).", "melt, quench and vibrations of the glass with PET-MAD, 6 runs (99 atoms): 994 to 1,351 s each on 4 vCPUs (Intel Xeon).", "r²SCAN relaxation of the glass in the DFT code, 6 runs (99 atoms): 236 to 1,451 s each on 16 vCPUs (AMD EPYC, Intel Xeon).", "levels of the glass in the DFT code, once with HSE06 and twice with dielectric-dependent PBE0, 6 runs (99 atoms): 234 to 504 s each on 16 vCPUs (AMD EPYC, Intel Xeon).", "melt and quench of the insulator on the channel with PET-MAD, 10 runs (286 atoms): 634 to 1,940 s each on 16 vCPUs (AMD EPYC, Intel Xeon).", "r²SCAN relaxation of the stack in the DFT code, 10 runs (376 atoms): 416 to 824 s each on 16 vCPUs (AMD EPYC, Intel Xeon)."]}